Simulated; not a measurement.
{"formula": "CdZn3S4", "space_group": "P-43m", "property": "point defect", "of": {"defect": "Cd vacancy"}, "method": {"name": "HSE06 supercell at one k-point, with the atoms held where r²SCAN left them after a search in PBEsol, and corrected for its size", "program": "VASP 6.6.1, with our DFT code for the band gap and the permittivities, and pydefect 0.10.1 for the correction", "known_error": "This sort of defect wasn't checked systematically, but donors' levels deeper than 0.1 eV were 0.3 eV from measured ones on average, and anion vacancies' 0.5 eV; it binds localised holes less deeply than our study in r²SCAN, by up to 2 eV in the widest gaps."}, "notes": ["Only the nearest neighbours are listed, so longer bonds may be left out.", "The remaining notes are on the crystal's structure and ground state.", "The gap in r²SCAN is typically 20 to 30% too narrow, by our tests."], "caution": "Some of these results are doubtful; see the notes after them.", "values": {"host_band_gap_eV": 2.94, "stable_charges": [4, 2, 0, -2], "further_charges_may_be_stable": true, "transition_levels": [{"charges": "+4/+2", "above_valence_band_eV": 0.03, "below_conduction_band_eV": 2.91}, {"charges": "+2/0", "above_valence_band_eV": 0.7, "below_conduction_band_eV": 2.24}, {"charges": "0/-2", "above_valence_band_eV": 1.13, "below_conduction_band_eV": 1.81}]}, "structure": {"cell": {"a": 5.511}, "sites": [["Cd", "1a", 0, 0, 0], ["Zn", "3c", 0, 0.5, 0.5], ["S", "4e", 0.2625, 0.2625, 0.2625]], "relaxed_in": "r²SCAN", "starting_structure": "a calculated one from the Materials Project"}, "ground_state": {"method": "r²SCAN", "program": "our DFT code", "energy_above_hull_meV_per_atom": 18, "magnetic_order": "none"}, "notes_on_the_results": {"notes": ["Charges from +4 to −2 were calculated, in a supercell of 48 atoms whose images lie 9.5 Å apart. There, at one mean-value k-point, away from Γ, VASP relaxed 29 defect structures with PBEsol, and then, with r²SCAN, the best at each charge that the defect held. A relaxation stops, often at its first step in the second functional, once it is predicted to gain under 4 meV more in the first or 8 meV in the second, and that gain is counted. One that runs out of steps may have up to 50 meV left. The size correction (after Kumagai and Oba) uses a static permittivity of 8.8.", "VASP then ran HSE06 on seven of the defect's structures and on the perfect cell, with the atoms held. Those are the states that were stable in r²SCAN or might become so, and the hybrid hasn't tested any other charge. The valence-band top is the perfect cell's highest level, moved by r²SCAN's step from its k-point to the true top, and the gap of 2.9 eV is HSE06's by our DFT code.", "As the Fermi level rises through the gap, the defect's charge goes from +4 to +2, then 0, then −2. (+4/+2) lies 0.03 eV above the valence-band top and 2.91 eV below the conduction-band bottom. It takes more than one electron at once, but there the charge +3 lies 0.09 eV higher, so near that a negative U isn't shown. (+2/0) lies 0.70 eV above the valence-band top and 2.24 eV below the conduction-band bottom. It takes more than one electron at once, and there the charge +1 lies at most 0.70 eV higher (which is what a free hole adds to the charge of 0), so the size of any negative U isn't known. (0/−2) lies 1.13 eV above the valence-band top and 1.81 eV below the conduction-band bottom. It takes more than one electron at once (negative U), and there the charge −1 lies 0.15 eV higher.", "Counting from the valence-band top, the study from r²SCAN's energies, in the same gap, has (+3/+2) at 0.02 eV; (+2/0) at 0.60 eV; (0/−1) unsettled at 0.74 eV; (−1/−2) at 1.29 eV. That study's energy at a charge of −1 isn't plain r²SCAN's, whose self-interaction tends to spread a carrier. The trapped hole's energy is taken from its orbital, as calculated in the same structure without that carrier.", "At a charge of −2, its 4 nearest S (at first 2.51 Å away) move about 0.2 Å inwards. At a charge of 0, one S atom nearby moves 1.0 Å, and then has 1 S at 2.12 Å and 2 Zn at 2.40 Å, while one other S atom moves 1.0 Å. At a charge of +2, one S atom nearby moves 2.3 Å, into the empty site, and then has 2 S at 2.10 Å. At a charge of +4, one S atom nearby moves 2.1 Å, into the empty site, and then has 2 S at 1.97 to 2.11 Å, while one other S atom moves 2.0 Å towards the site, and 4 atoms have between them formed 3 S–S bonds of 1.97 to 2.12 Å.", "With self-interaction taken out, the study in r²SCAN traps a hole 1.29 eV from the valence-band top, at a charge of −1. Methods can differ by half an eV or more on such a carrier, even on one structure.", "At a charge of 0 or above, the vacancy's holes can bond the anions around it in many ways. So further starting structures brought those anions together, or moved one towards the empty site. The most promising new structures, if any, were also relaxed in r²SCAN, and count where it finds them clearly lower. A still lower one isn't ruled out. That near the valence-band top, and at so high a charge, (+4/+2) may not lie in the gap at all, given the error of the correction for the cell's size.", "HSE06 often makes so wide a gap too narrow, by a few tenths of an eV or, in the widest, by over 2 eV, so levels may lie further from one edge or both than is given, and one just inside the true gap may be missed."]}, "run_times": {"this_property": ["Our DFT code, r²SCAN single point (8 atoms, 54 k-points): 9 s on 4 vCPUs (Intel Xeon).", "Our DFT code, HSE06 single point with band energies (8 atoms, 54 k-points, bands at 1 k-point): 18 s on 16 vCPUs (AMD EPYC).", "Our DFT code, r²SCAN single point with band energies (8 atoms, 108 k-points, bands at 4 k-points): 9 s on 4 vCPUs (AMD EPYC).", "Our DFT code, r²SCAN DFPT Γ-point phonons, permittivity and Born charges with their ground state (8 atoms, 5×5×5 k-mesh, further k-points of its own for the field's response): 16 s on 16 vCPUs (AMD EPYC).", "pydefect, finite-size charge corrections, 43 runs: 2 to 4 s each on 4 vCPUs, summing to 1.7 min.", "Its runs, timed or not, include those on the perfect crystal, and the semilocal search for the defect's structures."]}}